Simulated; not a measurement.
{"formula": "KTl2CeOF5", "space_group": "I4mm", "property": "band gap", "method": {"name": "HSE06, without phonons or spin–orbit coupling, but for the values that name the coupling", "program": "dft", "known_error": "In our three tests on gaps that end in an empty f level, HSE06 without spin–orbit coupling lay 0 to 1.1 eV above the measured optical gap."}, "notes": ["The change that spin–orbit coupling makes to the gap is from HSE06 made self-consistent with it.", "In our tests on five halides of Tl or Pb, HSE06's gap with the coupling was 0.4 to 1.0 eV narrower than the measured one.", "Coordinates of k are in the reciprocal axes of the conventional cell."], "values": {"band_gap_eV": 4.47, "gap_type": "direct", "valence_top_at": "zone-boundary point k = (0, 0, 1)", "conduction_bottom_at": "zone-boundary point k = (0, 0, 1)", "least_direct_gap_eV": 4.47, "band_gap_with_spin_orbit_eV": 4.27, "least_direct_gap_with_spin_orbit_eV": 4.27}, "structure": {"cell": {"a": 6.661, "c": 9.446}, "sites": [["K", "2a", 0, 0, 0], ["Tl", "4b", 0, 0.5, 0.2081], ["Ce", "2a", 0, 0, 0.4932], ["O", "2a", 0, 0, 0.2903], ["F", "2a", 0, 0, 0.7321], ["F", "8c", 0.2364, 0.2364, 0.5408]], "relaxed_in": "r²SCAN", "starting_structure": "a calculated one from the Alexandria database"}, "ground_state": {"method": "r²SCAN", "program": "dft", "energy_above_hull_meV_per_atom": 116, "band_gap_eV": 2.66, "band_gap_with_spin_orbit_eV": 2.54, "magnetic_order": "none"}, "run_times": {"this_property": ["HSE06 single point with band energies, 2 runs (10 atoms): 17 s (16 k-points, bands at 1 k-point) and 77 s (75 k-points, bands at 5 k-points) on 16 vCPUs (Intel Xeon).", "HSE06+SOC single point with band energies (10 atoms, 16 k-points, bands at 1 k-point): 84 s on 16 vCPUs (Intel Xeon).", "Together these used 47 vCPU-minutes."]}}